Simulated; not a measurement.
{"formula": "La2NiTiS5", "space_group": "Cmc2_1", "property": "Bader charges", "method": {"name": "r²SCAN, with Bader's analysis of the density", "program": "our DFT code", "known_error": "In our tests on over 100 crystals, our DFT code's and VASP's mean charges of an element differed by 0.01 e in the median, and by about 0.3 e at most, in perchlorates, where our DFT code's match a calculation with all the electrons."}, "notes": ["Sites are numbered by element in the order of the structure's list, and are given only where an element's atoms differ by 0.05 e or more.", "A Bader charge is not an oxidation state: in a salt it's usually smaller, and in an alloy it also counts how the atoms share the space.", "Our own script averages the atoms' charges, and gives any maximum of the density on a bond between two like atoms of a non-metal or metalloid to those atoms.", "Electrons between the atoms, as in an electride, count as an atom's unless the density has a maximum there."], "caution": "The crystal's structure or ground state is in some doubt; see the notes after the results.", "values": {"mean_charges_e": {"La": 1.87, "Ni": 0.36, "Ti": 1.7, "S": -1.16}, "charges_of_unlike_sites_e": {"S1": -0.97, "S2": -1.23, "S3": -1.2, "S4": -1.27, "S5": -1.15}, "mean_basin_volumes_Å3": {"La": 20.0, "Ni": 12.1, "Ti": 9.7, "S": 24.0}}, "structure": {"cell": {"a": 3.813, "b": 16.635, "c": 11.475}, "sites": [["La", "4a", 0, 0.1162, 0], ["La", "4a", 0, 0.1258, 0.3777], ["Ni", "4a", 0, 0.4246, 0.2507], ["Ti", "4a", 0, 0.1847, 0.6827], ["S", "4a", 0, 0.0474, 0.6518], ["S", "4a", 0, 0.294, 0.0339], ["S", "4a", 0, 0.3048, 0.3272], ["S", "4a", 0, 0.3446, 0.6859], ["S", "4a", 0, 0.4994, 0.413]], "relaxed_in": "r²SCAN", "starting_structure": "a calculated one from the Alexandria database"}, "ground_state": {"method": "r²SCAN", "program": "our DFT code", "energy_above_hull_meV_per_atom": 18, "magnetic_order": "ferrimagnetic", "kind_of_order_is_decided_in_this_method": false}, "notes_on_the_results": {"notes": ["The remaining notes are on the crystal's structure and ground state.", "The magnetic order is undecided, since the lowest states are too close to rank with confidence. DFT often gives a metal weak moments that the real one lacks, so this one's may not be real.", "The ground state's bands, in r²SCAN, touch or overlap only slightly, and that functional can close a real gap."]}, "run_times": {"this_property": ["Our DFT code, r²SCAN single point with Bader charges (18 atoms, 270 k-points, spin-polarised): 1.9 min on 16 vCPUs (AMD EPYC)."]}}